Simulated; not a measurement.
{"formula": "Cs2UO2(P2O7)", "space_group": "Pmmn", "property": "point defect", "of": {"defect": "interstitial Cs"}, "method": {"name": "r²SCAN supercell at one k-point, searched from several starting structures in PBEsol, corrected for its size, and set against HSE06's band edges", "program": "VASP 6.6.1, with our DFT code for the band edges and the permittivity, and pydefect 0.10.1 for the correction"}, "notes": ["Charges from +1 to −1 were calculated, in a supercell of 112 atoms whose images lie 12.4 Å apart. There, at one mean-value k-point, away from Γ, VASP relaxed seven defect structures with PBEsol, and then, with r²SCAN, the best at each charge that the defect held. A relaxation stops, often at its first step in the second functional, once it is predicted to gain under 4 meV more in the first or 8 meV in the second, and that gain is counted. One that runs out of steps may have up to 50 meV left. The size correction (after Kumagai and Oba) uses a static permittivity of 5.4 to 9.0 by axis.", "Only its likeliest places were calculated, so a lower one may have been missed. Only the nearest neighbours are listed, so longer bonds may be left out. HSE06 often makes so wide a gap too narrow, by a few tenths of an eV or, in the widest, by over 2 eV, so levels may lie further from one edge or both than is given, and one just inside the true gap may be missed. The edges' error also passes into the formation energies of charged states, and of those with a shallow or localised carrier.", "The remaining notes are on the crystal's structure and ground state.", "Where empty 5f levels set the gap, that in r²SCAN can be far narrower than a hybrid functional's, and we haven't tested it against measurement.", "With spin–orbit coupling a gap in r²SCAN is usually too narrow, so it needn't be nearer the real one than the gap without."], "caution": "Some of these results are doubtful; see the notes after them.", "structure": {"origin_choice": 2, "cell": {"a": 12.691, "b": 12.835, "c": 6.192}, "sites": [["Cs", "4e", 0.25, 0.0737, 0.4832], ["Cs", "4f", 0.5719, 0.25, 0.4926], ["U", "4c", 0, 0, 0], ["P", "4e", 0.25, 0.6328, 0.9938], ["P", "4f", 0.1313, 0.25, 0.9879], ["O", "2a", 0.25, 0.25, 0.0862], ["O", "2b", 0.25, 0.75, 0.0909], ["O", "4e", 0.25, 0.6331, 0.754], ["O", "4f", 0.1325, 0.25, 0.7483], ["O", "8g", 0.0453, 0.0118, 0.7274], ["O", "8g", 0.0811, 0.1535, 0.0942], ["O", "8g", 0.1515, 0.5849, 0.1004]], "relaxed_in": "r²SCAN", "starting_structure": "a calculated one from the Materials Project"}, "values": {"host_band_gap_eV": 4.35, "stable_charges": [1, 0], "further_charges_may_be_stable": true, "transition_levels": [{"charges": "+1/0", "above_valence_band_eV": 3.01, "below_conduction_band_eV": 1.34, "kind": "electron localised at the defect"}], "formation_energy_with_fermi_level_at_valence_band_top_eV": {"+1": -1.29, "0": 1.73, "-1": 6.62}, "formation_energy_with_fermi_level_in_mid_gap_eV": 0.89, "growth_for_these_energies": {"favours_the_defect": "most", "chemical_potentials_from_elements_at_0_K_eV": {"Cs": -2.18}, "in_equilibrium_with": ["solid Cs₄UO₂(PO₄)₂ (structure by analogy)", "solid Cs₂U(PO₄)₂ (structure by analogy)"]}, "opposite_growth": {"chemical_potentials_from_elements_at_0_K_eV": {"Cs": -3.95}, "in_equilibrium_with": ["O₂ gas at 1000 K and 1 bar", "solid CsUP₃O₁₁ from the Materials Project", "solid CsU₂P₃O₁₄ (structure by analogy)"], "adds_to_formation_energy_eV": 1.77}, "unpaired_electrons": {"+1": 0, "0": 1}, "capture_of_a_carrier": {"charge_before": 0, "captures": "hole", "zero_phonon_line_eV": 3.01, "relaxation_energy_eV": 0.87, "mean_phonon_energy_meV": 86, "huang_rhys_factor": null, "classical_barrier_to_nonradiative_capture_eV": 1.32, "emission_peak_if_radiative_eV": 2.15, "emission_width_at_300_K_eV": 0.67}}, "ground_state": {"method": "r²SCAN", "program": "our DFT code", "energy_above_hull_meV_per_atom": 0, "magnetic_order": "none"}, "notes_on_the_results": {"notes": ["Aligned by the mean electrostatic potential, HSE06's valence-band top lies 0.84 eV below r²SCAN's, and its conduction-band bottom 0.99 eV above r²SCAN's, whose gap is 2.52 eV with the supercell's settings. These values leave out spin–orbit coupling, which narrows the ground state's gap by 0.21 eV. Unless it is said below, a deep level stays put while those edges move, so its depth changes by that edge's shift.", "At the level (+1/0) the electron is localised on a single U (one with 6 O neighbours). Its energy is taken from the orbital that it fills, in the distorted cell with that orbital empty, since r²SCAN would spread it out, and moves with the conduction-band bottom from r²SCAN to HSE06. It isn't known whether the defect can turn negative, since no starting structure put a second electron into the first one's distortion.", "At a charge of +1, it has 5 O at 2.74 to 3.18 Å and 1 Cs at 3.22 Å, and one Cs atom has moved 1.4 Å away from it. At a charge of 0 the defect has the localised electron. 100% of its orbital is on one U. The U's 6 bonds to O, of 1.79 to 2.34 Å, lengthen by between 0.03 and 0.12 Å.", "At a charge of −1 it or the atoms near it can rearrange, but the best such structure that was found misses being stable by 0.54 eV where it comes nearest: it has 10 O at 2.86 to 3.04 Å, 3 P at 3.06 to 3.11 Å and 1 Cs at 3.15 Å, and one Cs atom has moved 1.0 Å away from it.", "From its element at 0 K, whatever else that would form, it costs 2.18 eV less.", "At a charge of 0 the defect can capture a hole from the valence-band top, which frees 3.01 eV. The atoms then move, by 4.4 amu^½ Å in mass-weighted distance, and give 0.87 eV to phonons, so the emission peaks at 2.15 eV. Of that relaxation, 0.32 eV is the correction for the cell's size, mostly for the ions' polarisation beyond it. The motion and its forces are only those within the cell. By the forces that set off that motion, the phonons' mean energy is 86 meV, and so the Huang–Rhys factor is 10. That makes the band 0.64 eV wide at half its height in the cold, and 0.67 eV at 300 K. The two states' parabolas cross 1.3 eV up, which is the classical barrier to capture without light. Any error in HSE06's gap passes into these energies. Stiff modes rule the phonons' mean energy, and far softer ones the atoms' motion, so that Huang–Rhys factor can't be trusted. The hole is taken from its band's edge, though by this method it first traps itself in this crystal, by 0.95 eV, which would lower the zero-phonon line by as much. In our tests in GaN, this method's emission peaks were 0.15 to 0.9 eV too low.", "Much of the conduction-band bottom lies on U, whose 5f levels r²SCAN misplaces, so the defect's levels are less sure than usual.", "By this method an electron also traps itself in the perfect crystal, by 0.92 eV, so no more than the rest of its depth binds it to the defect.", "O₂ is taken as no richer than at 1000 K and 1 bar, and all else is at 0 K. With the Fermi level less than 1.29 eV above the valence-band top its energy is below zero, so it would form until it had pushed the Fermi level back.", "The remaining notes are on the crystal's structure and ground state.", "The ground state's band edges weren't searched for again with spin–orbit coupling, so its gap with that may be too wide."], "on_the_method": {"known_error": "This sort of defect wasn't checked systematically, but donors' levels deeper than 0.1 eV were 0.4 eV from measured ones on average, and anion vacancies' 0.6 eV; formation energies were 0.5 eV off for Schottky and Frenkel pairs, nearly all in halides, and a like calculation of neutral oxygen vacancies was 0.8 eV off."}}, "run_times": {"this_property": ["Our DFT code, r²SCAN single point (56 atoms, 12 k-points): 32 s on 4 vCPUs (AMD EPYC).", "Our DFT code, HSE06 single point with band energies (56 atoms, 6 k-points, bands at 1 k-point): 3.2 min on 32 vCPUs (AMD EPYC).", "Our DFT code, r²SCAN single point with band energies (56 atoms, 45 k-points, bands at 4 k-points): 20 s on 16 vCPUs (AMD EPYC).", "Our DFT code, r²SCAN DFPT Γ-point phonons, permittivity and Born charges with their ground state (56 atoms, 24 k-points, 96-point k-mesh for the field's response in a reduced basis): 73 min on 32 vCPUs (AMD EPYC).", "pydefect, finite-size charge corrections, 12 runs: 2 to 4 s each on 4 vCPUs (AMD EPYC), summing to 36 s.", "Its runs, timed or not, include those on the perfect crystal, and any on an element, but not those behind its hull of competing phases."]}}